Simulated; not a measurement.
{"formula": "Ca2InGaS5", "space_group": "Cmc2_1", "property": "elastic stiffness", "method": {"name": "r²SCAN, from the stresses under strains of about 1% with the atoms relaxed, at 0 K", "program": "dft", "known_error": "In our tests of r²SCAN on semiconductors and insulators without moments, the bulk modulus was typically 6% from the measured one (167 crystals), and the shear modulus 4%, mostly too high (57)."}, "notes": ["The constants are the independent ones, in Voigt's notation, with x along a and y in the plane of a and b.", "The first three moduli are a polycrystal's, as Hill's means of Reuss's and Voigt's bounds, and they give the sound speeds and the Debye temperature. The hydrostatic bulk modulus is a single crystal's, in the limit of zero pressure. The minimum conductivity is Cahill's estimate of what vibrations alone would carry in the same solid fully disordered, at high temperature, and isn't the crystal's.", "An elastically stable crystal can still have unstable vibrations.", "The remaining notes are on the crystal's structure and ground state.", "The gap in r²SCAN is typically 20 to 30% too narrow, by our tests."], "caution": "Some of these results are doubtful; see the notes after them.", "values": {"bulk_modulus_GPa": 51.3, "shear_modulus_GPa": 19.8, "young_modulus_GPa": 52.6, "poisson_ratio": 0.33, "elastically_stable": true, "elastic_constants_GPa": {"C11": 135, "C12": 34.9, "C13": 23.7, "C22": 55.4, "C23": 51.3, "C33": 63.1, "C44": 27.0, "C55": 33.6, "C66": 28.8}, "density_g_per_cm3": 3.63, "hydrostatic_bulk_modulus_GPa": 50.1, "bulk_modulus_bounds_GPa": [50.1, 52.5], "shear_modulus_bounds_GPa": [12.1, 27.4], "universal_anisotropy_index": 6.4, "bulk_over_shear_modulus": 2.6, "young_moduli_along_x_y_z_GPa": [108, 11.7, 14.9], "linear_compressibilities_along_x_y_z_per_TPa": [3.81, 9.31, 6.85], "longitudinal_sound_speed_km_per_s": 4.63, "transverse_sound_speed_km_per_s": 2.34, "mean_sound_speed_km_per_s": 2.62, "debye_temperature_K": 280, "minimum_lattice_thermal_conductivity_W_per_m_K": 0.67}, "structure": {"cell": {"a": 3.775, "b": 17.378, "c": 11.868}, "sites": [["Ca", "4a", 0, 0.1084, 0], ["Ca", "4a", 0, 0.1234, 0.3584], ["In", "4a", 0, 0.2175, 0.6403], ["Ga", "4a", 0, 0.4418, 0.2315], ["S", "4a", 0, 0.0451, 0.6221], ["S", "4a", 0, 0.2829, 0.9905], ["S", "4a", 0, 0.3153, 0.2895], ["S", "4a", 0, 0.3603, 0.6723], ["S", "4a", 0, 0.5006, 0.3976]], "relaxed_in": "r²SCAN", "starting_structure": "a calculated one from the Alexandria database"}, "ground_state": {"method": "r²SCAN", "program": "dft", "energy_above_hull_meV_per_atom": 37, "magnetic_order": "none"}, "notes_on_the_results": {"notes": ["The crystal is so anisotropic that its polycrystal's shear modulus, and what follows from that, is only a rough guide."]}, "run_times": {"this_property": ["r²SCAN relaxation in a fixed cell for the elastic constants, 7 runs (18 atoms, 81 k-points): from 21 s (4 steps) to 40 s (6 steps) on 16 vCPUs, summing to 3.9 min."]}}